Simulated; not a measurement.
{"material": "Sr on BAs(110)", "family": "semiconductors under one contact", "design": {"semiconductor": "BAs", "face": "(110)", "contact": "Sr"}, "name": "Sr on BAs(110)", "semiconductor": "BAs", "semiconductor_face": "(110)", "contact": "Sr", "contact_structure": "fcc", "contact_space_group": "Fm-3m", "spin": "none, so any magnetic order is left out", "terminating_element": null, "segregated_element": null, "method": "Periodic cells of alternating semiconductor and contact, each with two interfaces and its own orientation of the contact, which takes the strain. The learned potential PET-MAD chose each cell's endings and arrangement. Our DFT code then relaxed all but the semiconductor's middle in r²SCAN (PAW, 480 eV). A barrier joins r²SCAN's Fermi level to the bulk's HSE06 band edges through the electrostatic potential in that middle, with spin–orbit coupling in the valence edge. It and the interface energy are means of the cell's two interfaces. The interface energy is against the bulk semiconductor and the strained contact, whose strain energy is the learned potential's, at the chemical potentials given, which are in the middle of any range that is left free, and against the pure element for any added atoms. That with no reservoir has each cell at the potentials that favour it least, of those that the two crystals allow. A relaxation has settled once its forces are under 0.12 eV/Å and the next step promises under 0.03 eV, or once they are under 0.35 eV/Å and two steps have gained under 0.03 eV.", "check_against_measurements": {"summary": "The calculated electron barriers were compared with 84 published values, for cleanly laid metals and a few silicides on 16 semiconductors, and their difference between two semiconductors under one contact was 0.42 eV off (root mean square), or 0.38 eV without two partly finished cases. Diamond, SiC, GaN and ZnO were then set aside, as their barriers had been 0.6 to 1.2 eV off in separate checks of changing the contact, and on the other eleven it was 0.30 eV off, against 0.58 eV for predicting none, with barriers that were 0.16 eV too low on average, and nearly 0.4 eV on ZnS, ZnTe and CdTe. The difference between two contacts on one III–V crystal was worse than predicting none, and so was that between two nitrides or other such compounds on Si or Ge. On Ge, counting a later comparison, six of the seven contacts that were calculated under 0.35 eV measure 0.49 to 0.60. The ordered alloys, InAs, GaSb, AlSb, AlP, BP, BAs, BeTe, CdSe, the polar faces of CdS, compound contacts on any of these but Si and Ge, hole barriers, interface energies and the effect of changing the face are unchecked.", "properties": {"electron barrier": {"bar": "missed, with an error in a change of 0.42 eV, against a bar of 0.40 and 1.50 for predicting no change, once two partly finished cases are counted", "least_change_taken_as_resolved": "0.45 eV"}}, "failed": {"a barrier's change between two contacts on one III–V crystal": "an error in a change of 0.22 eV, against a bar of 0.40 and 0.17 for predicting no change", "a barrier's change between two nitrides or other such compounds on Si or Ge": "an error in a change of 0.36 eV, against a bar of 0.40 and 0.26 for predicting no change"}}, "notes": ["arsenic's chemical potential is against its layers as r²SCAN relaxed them, which lie much further apart than in grey arsenic", "every interface is clean and at 0 K; the search lets the outer 3 to 4 Å of each crystal mix, which for a reactive metal can take up most or all of the contact, as that may be only 11 Å thick", "the search is short and can miss the lowest arrangement, and the barriers have no image lowering or band bending", "the k-mesh is shifted to leave out the zone's centre, so states at a band's very edge aren't sampled; a negative barrier means that the Fermi level lies in the band, and its size is rough", "VASP supplied the band edges' small steps from the k-mesh to the true extrema, and the spin–orbit shift"], "caution": "Some of these results are doubtful; see the notes after them.", "electron_barrier_eV": 1.4, "hole_barrier_eV": 0.36, "hse06_band_gap_eV": 1.76, "interface_energy_J_per_m2": -2.16, "interface_energy_with_no_reservoir_J_per_m2": -2.04, "values_are": "means over the cells", "cells_without_a_result": 0, "barrier_standard_error_eV": 0.22, "barrier_standard_error_is": "from the difference between a cell's two interfaces", "chemical_potentials_against_the_elements_eV": {"B": -0.1, "As": -0.1, "Sr": 0.0}, "cells": [{"contact_face": "(110)", "contact_strains_percent": [-3.9, -3.9], "area_angstrom2": 48.6, "formula": "As39B32Sr15", "electron_barrier_eV": 1.4, "hole_barrier_eV": 0.36, "interface_energy_J_per_m2": -2.16, "rough_electron_barriers_at_the_semiconductors_upper_and_lower_faces_from_the_field_in_its_middle_eV": [1.18, 1.62], "depth_of_the_deepest_atom_whose_bonding_differs_from_the_bulks_angstrom": 3.6, "k_mesh": [4, 4, 1], "largest_force_eV_per_angstrom": 0.064, "relaxation_settled": true, "thickest_mixed_layer_angstrom": 5.0, "contact_atoms": 15, "contact_atoms_over_3.6_angstrom_from_the_semiconductors": 0, "structure_from_the_learned_potential": {"lattice_angstrom": [[3.384, 4.786, 0.0], [-6.769, 4.786, 0.0], [-1.426, -1.778, 34.347]], "species": ["Sr", "Sr", "As", "As", "B", "Sr", "Sr", "As", "As", "Sr", "As", "B", "As", "B", "As", "B", "B", "As", "B", "As", "B", "As", "B", "As", "B", "As", "B", "As", "B", "As", "B", "As", "B", "As", "B", "As", "B", "As", "B", "As", "B", "As", "B", "As", "B", "As", "B", "As", "B", "As", "B", "As", "B", "As", "B", "As", "B", "As", "B", "As", "B", "B", "As", "As", "B", "As", "B", "As", "As", "B", "B", "As", "As", "Sr", "Sr", "Sr", "As", "As", "Sr", "Sr", "Sr", "As", "Sr", "Sr", "Sr", "Sr"], "cartesian_positions_angstrom": [[-0.953, 1.707, -11.861], [-1.788, 7.727, -11.808], [-4.524, 5.954, -11.668], [-0.154, 4.968, -11.627], [0.096, 6.194, -9.866], [-2.338, 4.28, -9.604], [1.55, 3.499, -9.448], [-1.597, 6.98, -8.911], [-1.496, 1.55, -8.817], [-5.348, 5.239, -8.516], [-0.022, 3.64, -6.818], [-1.704, 2.421, -6.832], [-3.356, 3.704, -6.741], [-1.64, 7.268, -6.776], [-3.448, 8.334, -6.728], [1.639, 2.525, -6.507], [-3.345, 4.799, -5.035], [-1.67, 5.989, -5.118], [-0.028, 0.006, -5.053], [-5.084, 5.932, -5.058], [0.0, 4.789, -5.073], [-1.707, 1.198, -5.126], [-1.692, 7.18, -3.384], [-3.384, 3.59, -3.384], [-5.077, 7.18, -3.384], [-3.384, 8.376, -3.384], [-1.692, 2.393, -3.384], [0.0, 3.59, -3.384], [-3.384, 4.786, -1.692], [-1.692, 5.983, -1.692], [-6.769, 4.786, -1.692], [-5.077, 5.983, -1.692], [0.0, 4.786, -1.692], [-1.692, 1.197, -1.692], [-1.692, 7.18, 0.0], [-3.384, 3.59, 0.0], [1.692, 2.393, 0.0], [-3.384, 8.376, 0.0], [-1.692, 2.393, 0.0], [0.0, 3.59, 0.0], [-3.384, 4.786, 1.692], [-1.692, 5.983, 1.692], [0.0, 0.0, 1.692], [-5.077, 5.983, 1.692], [0.0, 4.786, 1.692], [1.692, 5.983, 1.692], [-1.692, 7.18, 3.384], [-3.384, 3.59, 3.384], [-5.077, 7.18, 3.384], [-3.384, 8.376, 3.384], [-1.692, 2.393, 3.384], [0.0, 3.59, 3.384], [-3.386, 4.786, 5.068], [-1.692, 5.982, 5.082], [-0.007, 0.003, 5.066], [-5.082, 5.98, 5.073], [0.002, 4.789, 5.091], [-1.692, 1.205, 5.079], [1.678, 2.417, 6.744], [-3.392, 8.381, 6.747], [-1.695, 7.185, 6.77], [-1.672, 2.382, 6.779], [-3.374, 3.573, 6.786], [-0.014, 3.598, 6.799], [-3.373, 4.937, 8.266], [-5.102, 5.957, 8.459], [3.352, 4.777, 8.448], [-1.711, 5.996, 8.513], [-1.72, 1.286, 8.518], [0.046, 4.805, 8.496], [1.796, 2.649, 9.849], [-3.113, 8.063, 9.962], [0.309, 3.914, 10.403], [-3.477, 3.362, 10.815], [-0.401, 1.131, 11.256], [-3.861, 7.582, 13.148], [-2.136, 2.212, 13.407], [-4.963, 4.858, 13.282], [-0.498, 4.678, 13.471], [-3.683, 3.512, 15.604], [-0.184, 1.148, 15.44], [1.333, 3.654, 15.851], [-3.7, 7.226, 18.005], [-0.299, 4.748, 18.113], [0.016, 1.38, 20.431], [-3.771, 3.284, 20.342]]}, "structure_relaxed_in_r2scan": {"lattice_angstrom": [[3.384, 4.786, 0.0], [-6.769, 4.786, 0.0], [-1.506, -1.643, 34.538]], "species": ["Sr", "Sr", "As", "As", "B", "Sr", "Sr", "As", "As", "Sr", "As", "B", "As", "B", "As", "B", "B", "As", "B", "As", "B", "As", "B", "As", "B", "As", "B", "As", "B", "As", "B", "As", "B", "As", "B", "As", "B", "As", "B", "As", "B", "As", "B", "As", "B", "As", "B", "As", "B", "As", "B", "As", "B", "As", "B", "As", "B", "As", "B", "As", "B", "B", "As", "As", "B", "As", "B", "As", "As", "B", "B", "As", "As", "Sr", "Sr", "Sr", "As", "As", "Sr", "Sr", "Sr", "As", "Sr", "Sr", "Sr", "Sr"], "cartesian_positions_angstrom": [[-0.895, 1.659, -11.857], [-1.816, 7.648, -11.819], [-4.535, 5.868, -11.65], [-0.12, 4.961, -11.555], [0.074, 6.118, -9.774], [-2.376, 4.212, -9.609], [1.602, 3.43, -9.383], [-1.629, 6.898, -8.889], [-1.535, 1.493, -8.766], [-5.344, 5.165, -8.474], [-0.023, 3.639, -6.82], [-1.701, 2.425, -6.802], [-3.347, 3.699, -6.729], [-1.656, 7.291, -6.78], [-3.47, 8.327, -6.694], [1.627, 2.462, -6.582], [-3.351, 4.808, -5.028], [-1.673, 6.0, -5.11], [-0.025, 0.008, -5.036], [-5.085, 5.944, -5.056], [-0.005, 4.794, -5.067], [-1.708, 1.192, -5.111], [-1.692, 7.18, -3.384], [-3.384, 3.59, -3.384], [-5.077, 7.18, -3.384], [-3.384, 8.376, -3.384], [-1.692, 2.393, -3.384], [0.0, 3.59, -3.384], [-3.384, 4.786, -1.692], [-1.692, 5.983, -1.692], [-6.769, 4.786, -1.692], [-5.077, 5.983, -1.692], [0.0, 4.786, -1.692], [-1.692, 1.197, -1.692], [-1.692, 7.18, 0.0], [-3.384, 3.59, 0.0], [1.692, 2.393, 0.0], [-3.384, 8.376, 0.0], [-1.692, 2.393, 0.0], [0.0, 3.59, 0.0], [-3.384, 4.786, 1.692], [-1.692, 5.983, 1.692], [0.0, 0.0, 1.692], [-5.077, 5.983, 1.692], [0.0, 4.786, 1.692], [1.692, 5.983, 1.692], [-1.692, 7.18, 3.384], [-3.384, 3.59, 3.384], [-5.077, 7.18, 3.384], [-3.384, 8.376, 3.384], [-1.692, 2.393, 3.384], [0.0, 3.59, 3.384], [-3.39, 4.782, 5.082], [-1.698, 5.979, 5.072], [-0.014, 0.012, 5.051], [-5.087, 5.983, 5.065], [-0.009, 4.794, 5.084], [-1.701, 1.205, 5.076], [1.653, 2.429, 6.725], [-3.4, 8.374, 6.717], [-1.697, 7.203, 6.74], [-1.69, 2.386, 6.768], [-3.384, 3.579, 6.788], [-0.036, 3.613, 6.795], [-3.417, 4.826, 8.406], [-5.094, 5.946, 8.394], [3.363, 4.767, 8.392], [-1.798, 5.974, 8.409], [-1.711, 1.262, 8.514], [0.026, 4.832, 8.507], [1.823, 2.649, 9.783], [-3.043, 7.962, 9.9], [0.369, 3.906, 10.446], [-3.405, 3.342, 10.875], [-0.4, 1.07, 11.262], [-3.696, 7.444, 13.273], [-2.091, 2.236, 13.463], [-5.001, 4.839, 13.218], [-0.344, 4.622, 13.576], [-3.66, 3.572, 15.589], [-0.148, 1.133, 15.477], [1.523, 3.536, 15.887], [-3.608, 7.108, 18.048], [-0.142, 4.747, 18.068], [0.004, 1.33, 20.502], [-3.758, 3.307, 20.466]]}}], "notes_on_the_results": {"notes": ["in cell 1 the two interfaces together are rich in the semiconductor's anions, as the search could choose among a face's endings and add atoms; a real contact with fewer to draw on could have another barrier", "in cell 1 none of the contact's atoms is clear of the semiconductor's, so the Fermi level is the reacted layer's, which needn't be a metal", "at hole barriers under 0.23 eV the Fermi level is inside r²SCAN's own valence band, whose holes may hold the barrier up", "in its cell the two crystals have mixed, so the interface isn't abrupt: the barrier there is that of the mixed layer found, and not of the contact's own crystal and face, and the interface energy includes the heat of that reaction, as far as this thin cell and short search let it go", "the search could add or remove atoms at the chemical potentials given, as if from a reservoir, and the interface energy includes what that gained; had the two crystals been their only source, with pure elements left over, the same cells would give −2.04 J/m², or less if those elements reacted in turn"]}, "run_times": ["structure search with the learned potential PET-MAD (86 atoms): 412 s on 16 vCPUs (AMD EPYC).", "r²SCAN relaxation in our DFT code (86 atoms): 93 s on 16 vCPUs (AMD EPYC).", "r²SCAN single point in our DFT code (86 atoms): 174 s on 16 vCPUs (AMD EPYC)."]}